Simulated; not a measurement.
{"formula": "ZrTiCo2", "space_group": "Fm-3m", "property": "magnetic moments under pressure", "method": {"name": "r²SCAN, from cells of slightly less and more volume with the shape and atoms relaxed, at 0 K", "program": "dft", "known_error": "In our tests of r²SCAN on three strongly magnetic metals, the net moment's fall with pressure was within 12% of the measured one in two of them, but three times too small in YFe₂, and in 29 crystals whose d ln m/d ln V was 1 or more, another meta-GGA found no magnetic order in half, and typically differed by a factor of two in the rest."}, "notes": ["The remaining notes are on the crystal's structure and ground state.", "r²SCAN puts the magnetic metals Cr, Fe and Co too low in energy beside many of their compounds, so one that has been made can seem unstable, most of all where that element is among its competing phases.", "r²SCAN can give a metal moments that are too large, or that the real one lacks, and can choose the wrong order."], "structure": {"cell": {"a": 6.213}, "sites": [["Zr", "4a", 0, 0, 0], ["Ti", "4b", 0.5, 0.5, 0.5], ["Co", "8c", 0.25, 0.25, 0.25]], "relaxed_in": "r²SCAN", "starting_structure": "a calculated one from the Alexandria database"}, "values": {"log_moment_slope_with_log_volume": 1.92, "hydrostatic_bulk_modulus_GPa": 142}, "ground_state": {"method": "r²SCAN", "program": "dft", "energy_above_hull_meV_per_atom": 40, "magnetic_order": "ferromagnetic"}, "notes_on_the_results": {"notes": ["With 2% less and more volume (steps of 0.02 in ln V), and the shape and atoms relaxed, in the same magnetic order, the pressure changes by +2.97 and −2.72 GPa, which is a bulk modulus of 142 GPa.", "The integral of the spin density's size, which is 1.01 μB per atom, changes by −3.82% when squeezed and by +3.88% when stretched, so d ln m/d ln V is 1.92. The net moment changes by +0.005 and −0.006 μB per formula unit."]}, "run_times": {"this_property": ["r²SCAN relaxation in a fixed cell, 3 runs (4 atoms, 15×15×15 k-mesh, spin-polarised, 1 step): 7 to 10 s each on 16 vCPUs (AMD EPYC), summing to 25 s."]}}